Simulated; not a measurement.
{"formula": "Sr5InAl5", "space_group": "P-6m2", "property": "Bader charges", "method": {"name": "r²SCAN, with Bader's analysis of the density", "program": "our DFT code", "known_error": "In our tests on over 100 crystals, our DFT code's and VASP's mean charges of an element differed by 0.01 e in the median, and by about 0.3 e at most, in perchlorates, where our DFT code's match a calculation with all the electrons."}, "notes": ["Sites are numbered by element in the order of the structure's list, and are given only where an element's atoms differ by 0.05 e or more.", "A Bader charge is not an oxidation state: in a salt it's usually smaller, and in an alloy it also counts how the atoms share the space.", "Our own script averages the atoms' charges, and gives any maximum of the density on a bond between two like atoms of a non-metal or metalloid to those atoms.", "Electrons between the atoms, as in an electride, count as an atom's unless the density has a maximum there."], "values": {"mean_charges_e": {"Sr": 1.23, "In": -2.24, "Al": -0.78}, "charges_of_unlike_sites_e": {"Al1": -1.09, "Al2": -0.58}, "mean_basin_volumes_Å3": {"Sr": 22.7, "In": 61.7, "Al": 29.4}}, "structure": {"cell": {"a": 5.864, "c": 10.813}, "sites": [["Sr", "1a", 0, 0, 0], ["Sr", "2h", "1/3", "2/3", 0.3283], ["Sr", "2i", "2/3", "1/3", 0.1945], ["In", "1c", "1/3", "2/3", 0], ["Al", "2g", 0, 0, 0.3085], ["Al", "3k", 0.827, 0.173, 0.5]], "relaxed_in": "r²SCAN", "starting_structure": "a calculated one, made by putting other elements into a structure from the Materials Project or the Crystallography Open Database and relaxing it with the learned potential PET-OMat"}, "ground_state": {"method": "r²SCAN", "program": "our DFT code", "energy_above_hull_meV_per_atom": 0, "magnetic_order": "none"}, "run_times": {"this_property": ["Our DFT code, r²SCAN single point with Bader charges (11 atoms, 405 k-points): 37 s on 4 vCPUs (AMD EPYC)."]}}